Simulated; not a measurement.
{"formula": "MgHgSn2As4", "space_group": "I-4", "property": "refractive index and optical absorption", "method": {"name": "r²SCAN+rVV10 by independent particles, moved to HSE06's gap, without excitons, local fields, phonons or spin–orbit coupling", "program": "dft", "known_error": "In our tests on 54 crystals with direct gaps over 1.2 eV, it missed the refractive index measured below the gap by 3% on average, while Abbe numbers were about a quarter too high, and absorption near the edge was often only half the measured."}, "notes": ["The remaining notes are on the crystal's structure and ground state.", "The ground state's two gaps alone don't show whether spin–orbit coupling has inverted the bands."], "caution": "Some of these results are doubtful; see the notes after them.", "values": {"refractive_index_at_long_wavelengths": 3.64, "electronic_permittivity": 13.3, "refractive_index_at_589_nm": 4.52, "refractive_index_at_589_nm_by_polarisation": {"across c": 4.62, "along c": 4.32}, "birefringence_at_long_wavelengths": 0.003, "birefringence_at_589_nm": 0.298, "abbe_number": null, "onset_of_direct_absorption_at_1_per_μm_eV": 0.54, "onset_above_band_gap_eV": 0.09, "onset_of_direct_absorption_at_10_per_μm_eV": 1.78, "direct_absorption_at_589_nm_per_μm": 36, "efficiency_of_an_ideal_solar_cell_0.5_μm_thick_by_direct_absorption_percent": 11.7}, "structure": {"cell": {"a": 6.097, "c": 11.915}, "sites": [["Mg", "2a", 0, 0, 0], ["Hg", "2c", 0, 0.5, 0.25], ["Sn", "2b", 0, 0, 0.5], ["Sn", "2d", 0, 0.5, 0.75], ["As", "8g", 0.2466, 0.2517, 0.8766]], "relaxed_in": "r²SCAN+rVV10", "starting_structure": "a calculated one from the Open Quantum Materials Database"}, "ground_state": {"method": "r²SCAN+rVV10", "program": "dft", "energy_above_hull_meV_per_atom": 13, "magnetic_order": "none"}, "notes_on_the_results": {"notes": ["Every transition is moved up by 0.29 eV, which makes the least direct gap 0.45 eV, as in HSE06. That is also its band gap.", "The transition across r²SCAN+rVV10's least direct gap, at Γ, is allowed: its Kane energy 2|p|²/m is 3.6 eV, as a mean over polarisations (0.00 across c and 11 along c). Another strong transition lies only 0.04 eV higher, and isn't counted.", "The polarisations' onsets lie close together: their spread, from where one reaches 1 per μm to where all do, is 0.04 eV.", "Up to 7 eV, the mean ε₂, smoothed, has peaks of 15 at 2.2 eV and 14 at 4.1 eV.", "Light of 589 nm lies above the direct gap, so the index there is the real part of a complex one, which we haven't tested and which can change fast with the wavelength. The mean index doesn't rise from 656 nm to 486, where it is 4.39 and 3.16, so it has no Abbe number.", "Sunlight (AM1.5G) offers 66.8 mA/cm² above the band gap of 0.45 eV, of which a film 500 nm thick on a mirror, with no reflection at its front, absorbs 63.4. With only the radiative loss of a perfect absorber with that gap, a film's efficiency would be 11.7%. That is as uncertain as the absorption near the edge.", "The shift exceeds the gap that it corrects, so the strength of the absorption near the edge is uncertain.", "Spin–orbit coupling, which is left out, narrows the least direct gap by 0.11 eV, and may move the onsets by as much.", "Spin–orbit coupling may invert these bands, which would make this spectrum's edge false.", "The onsets share the error of HSE06's gap. In our tests on 27 semiconductors to which it gave under 1 eV, HSE06 missed the measured gap by 0.2 eV on average.", "The remaining notes are on the crystal's structure and ground state.", "In r²SCAN+rVV10, a gap as narrow as this crystal's is often half the real one, or less."]}, "run_times": {"this_property": ["HSE06 single point (8 atoms, 75 k-points): 28 s on 16 vCPUs (AMD EPYC).", "HSE06 single point with band energies (8 atoms, 75 k-points, bands at 3 k-points): 44 s on 16 vCPUs (AMD EPYC).", "r²SCAN+rVV10 single point with independent-particle optics, 2 runs (8 atoms, 128 k-points): 25 s (1 k-point for the optics, 11 empty bands) and 5.3 min (40 empty bands) on 4 vCPUs (AMD EPYC).", "Together these used 42 vCPU-minutes."]}}